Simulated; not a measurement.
{"formula": "PbAl2Ti2O8", "space_group": "P-3", "property": "band gap", "method": {"name": "HSE06, without phonons or spin–orbit coupling, but for the values that name the coupling", "program": "dft"}, "notes": ["The change that spin–orbit coupling makes to the gap is from HSE06 made self-consistent with it."], "values": {"band_gap_eV": 5.65, "gap_type": "indirect", "valence_top_at": "Γ", "conduction_bottom_at": "M", "least_direct_gap_eV": 5.71, "least_direct_gap_at": "A", "band_gap_with_spin_orbit_eV": 5.17, "least_direct_gap_with_spin_orbit_eV": 5.25}, "structure": {"cell": {"a": 5.474, "c": 7.727}, "sites": [["Pb", "1a", 0, 0, 0], ["Al", "2d", "1/3", "2/3", 0.272], ["Ti", "2d", "1/3", "2/3", 0.7235], ["O", "2d", "1/3", "2/3", 0.4966], ["O", "6g", 0.0069, 0.3928, 0.1945]], "relaxed_in": "r²SCAN", "starting_structure": "a calculated one, made by putting other elements into a structure from the Materials Project or the Crystallography Open Database and relaxing it with the learned potential PET-OMat"}, "ground_state": {"method": "r²SCAN", "program": "dft", "energy_above_hull_meV_per_atom": 86, "band_gap_eV": 4.64, "band_gap_with_spin_orbit_eV": 4.29, "magnetic_order": "none"}, "notes_on_the_results": {"on_the_method": {"known_error": "In our tests on 35 oxides of early transition metals to which it gave over 4 eV, HSE06's gap was always wider than the measured one, mostly an edge of absorption, by 1.0 eV on average."}}, "run_times": {"this_property": ["HSE06 single point with band energies, 2 runs (13 atoms): 7 s (24 k-points, bands at 1 k-point) and 9 s (18 k-points, bands at 2 k-points) on 16 vCPUs (AMD EPYC).", "HSE06+SOC single point with band energies (13 atoms, 18 k-points, bands at 2 k-points): 1.9 min on 16 vCPUs (Intel Xeon).", "Together these used 35 vCPU-minutes."]}}